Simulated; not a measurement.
{"material": "amorphous Hf₀.₆Si₀.₄O₁.₄₅N₀.₃₆ on GaN", "family": "amorphous insulators on GaN and silicon carbide", "design": {"channel": "GaN", "host": "Hf", "guest": "Si", "share": 0.4, "nitrogen": 0.2}, "what": "one periodic stack of amorphous Hf₀.₆Si₀.₄O₁.₄₅N₀.₃₆ and GaN(0001), with two interfaces", "formula": "Ga120Hf24H18N136O65Si16", "method": "Quenched from the melt with the learned potential PET-MAD, and partly relaxed in r²SCAN with the channel's inner planes held. The barriers use this stack's line-up, HSE06 edges for the channel, and dielectric-dependent PBE0 edges for the vibrating glass. The channel is two mirrored halves, whose backs are capped with hydrogen and face each other across a gap.", "check_against_measurements": {"summary": "Barriers for holes were compared with 18 photoemission values from three groups, mostly of simple oxides on GaN. A change of insulator within one group's values was 0.63 eV off, against 1.03 eV for predicting no change, but among the metal oxides alone it was hardly better than predicting no change. Barriers for electrons failed the same check (1.6 eV off, no better than no change), and oxynitrides, the interface's own dipole and the other properties are unchecked.", "properties": {"barrier for holes": {"bar": "missed, with an error in a change of 0.63 eV, where 0.5 was allowed and predicting no change gives 1.03", "least_change_taken_as_resolved": "0.65 eV"}}, "failed": {"barrier for electrons": "an error in a change of 1.63 eV, against a bar of 0.50 and 1.60 for predicting no change"}}, "known_limit": "Against 12 measured cases on GaN and SiC, ten of this method's conduction edges were within about 0.8 eV, as often high as low. MgO's was about 3 eV too low, and that of an oxide of Al and Ti 1.5 eV too high. So a change in the barrier for electrons between insulators was no better than predicting none.", "caveats": ["By our own rule, a cell is partly crystallised if its cations' strongest Bragg peak is over half a perfect crystal's. Glassy ones have 0.15 to 0.4 of it, and some lie between.", "The hybrid's gaps of these glasses can miss those of real films by about 2 eV either way. Silica's is 9.9 eV against a measured 8.9 (Afanas'ev and Stesmans, 2000), and MgO's barriers on GaN are 2.3 eV for holes and 0.1 for electrons, against a measured 1.2 and 2.8 (Supardan and colleagues, 2019)."], "against_photoemission": "This very pair wasn't compared. In the check's HfO₂ on GaN, the barrier for holes is 0.31 eV above the median of 2 series of measurements (whose values span 1.3 eV). Nitrogen moves the valence edge, and this design may miss by another amount.", "quench_ps": 13.8, "partly_crystallised": false, "strongest_bragg_peak_of_the_cations": 0.354, "barriers_ev": {"electrons": 2.387, "holes": 0.198}, "r2scan_gap_at_one_k_point_ev": 1.552, "largest_force_left_ev_angstrom": 0.074, "structure_from_learned_potential": {"lattice_angstrom": [[9.567, 5.524, 0.0], [-9.567, 5.524, 0.0], [0.0, 0.0, 45.876]], "sites_fractional": [["Ga", 0.9933, 0.4998, 0.6128], ["Ga", 0.1658, 0.8334, 0.6083], ["Ga", 0.0021, 0.0017, 0.6159], ["Ga", 0.1675, 0.332, 0.613], ["Ga", 0.3318, 0.6701, 0.6113], ["Ga", 0.3328, 0.1708, 0.614], ["Ga", 0.5011, 0.5059, 0.6122], ["Ga", 0.6624, 0.833, 0.61], ["Ga", 0.4966, 0.9984, 0.6109], ["Ga", 0.662, 0.3326, 0.6115], ["Ga", 0.8327, 0.6694, 0.6098], ["Ga", 0.8324, 0.1676, 0.6054], ["N", 0.1618, 0.6613, 0.5971], ["N", 0.3339, 0.0065, 0.5979], ["N", 0.1665, 0.1667, 0.5988], ["N", 0.3316, 0.5004, 0.5984], ["N", 0.4978, 0.8337, 0.5962], ["N", 0.4972, 0.3357, 0.5985], ["N", 0.6653, 0.6687, 0.5962], ["N", 0.8343, 0.0009, 0.5988], ["N", 0.6658, 0.1685, 0.5976], ["N", 0.8276, 0.4983, 0.597], ["N", 0.9982, 0.8374, 0.5967], ["N", 0.0013, 0.3348, 0.5985], ["Ga", 0.1661, 0.6654, 0.5548], ["Ga", 0.3335, 0.0019, 0.5551], ["Ga", 0.1668, 0.1662, 0.556], ["Ga", 0.3335, 0.5001, 0.5556], ["Ga", 0.4995, 0.8328, 0.5544], ["Ga", 0.4989, 0.3336, 0.5555], ["Ga", 0.6662, 0.6662, 0.5544], ["Ga", 0.8343, 0.9984, 0.5549], ["Ga", 0.6653, 0.167, 0.5542], ["Ga", 0.8327, 0.4999, 0.5548], ["Ga", 0.9993, 0.8343, 0.5548], ["Ga", 0.0024, 0.3354, 0.5548], ["N", 0.0, 0.5, 0.541], ["N", 0.1667, 0.8333, 0.541], ["N", 0.0, 0.0, 0.541], ["N", 0.1667, 0.3333, 0.541], ["N", 0.3333, 0.6667, 0.541], ["N", 0.3333, 0.1667, 0.541], ["N", 0.5, 0.5, 0.541], ["N", 0.6667, 0.8333, 0.541], ["N", 0.5, 0.0, 0.541], ["N", 0.6667, 0.3333, 0.541], ["N", 0.8333, 0.6667, 0.541], ["N", 0.8333, 0.1667, 0.541], ["Ga", 0.0, 0.5, 0.4984], ["Ga", 0.1667, 0.8333, 0.4984], ["Ga", 0.0, 0.0, 0.4984], ["Ga", 0.1667, 0.3333, 0.4984], ["Ga", 0.3333, 0.6667, 0.4984], ["Ga", 0.3333, 0.1667, 0.4984], ["Ga", 0.5, 0.5, 0.4984], ["Ga", 0.6667, 0.8333, 0.4984], ["Ga", 0.5, 0.0, 0.4984], ["Ga", 0.6667, 0.3333, 0.4984], ["Ga", 0.8333, 0.6667, 0.4984], ["Ga", 0.8333, 0.1667, 0.4984], ["N", 0.1667, 0.6667, 0.4844], ["N", 0.3333, 1.0, 0.4844], ["N", 0.1667, 0.1667, 0.4844], ["N", 0.3333, 0.5, 0.4844], ["N", 0.5, 0.8333, 0.4844], ["N", 0.5, 0.3333, 0.4844], ["N", 0.6667, 0.6667, 0.4844], ["N", 0.8333, 1.0, 0.4844], ["N", 0.6667, 0.1667, 0.4844], ["N", 0.8333, 0.5, 0.4844], ["N", 0.0, 0.8333, 0.4844], ["N", 1.0, 0.3333, 0.4844], ["Ga", 0.1667, 0.6667, 0.4418], ["Ga", 0.3333, 1.0, 0.4418], ["Ga", 0.1667, 0.1667, 0.4418], ["Ga", 0.3333, 0.5, 0.4418], ["Ga", 0.5, 0.8333, 0.4418], ["Ga", 0.5, 0.3333, 0.4418], ["Ga", 0.6667, 0.6667, 0.4418], ["Ga", 0.8333, 1.0, 0.4418], ["Ga", 0.6667, 0.1667, 0.4418], ["Ga", 0.8333, 0.5, 0.4418], ["Ga", 0.0, 0.8333, 0.4418], ["Ga", 1.0, 0.3333, 0.4418], ["N", 0.0, 0.5, 0.4278], ["N", 0.1667, 0.8333, 0.4278], ["N", 0.0, 0.0, 0.4278], ["N", 0.1667, 0.3333, 0.4278], ["N", 0.3333, 0.6667, 0.4278], ["N", 0.3333, 0.1667, 0.4278], ["N", 0.5, 0.5, 0.4278], ["N", 0.6667, 0.8333, 0.4278], ["N", 0.5, 0.0, 0.4278], ["N", 0.6667, 0.3333, 0.4278], ["N", 0.8333, 0.6667, 0.4278], ["N", 0.8333, 0.1667, 0.4278], ["Ga", 0.0, 0.5, 0.3851], ["Ga", 0.1667, 0.8333, 0.3851], ["Ga", 0.0, 0.0, 0.3851], ["Ga", 0.1667, 0.3333, 0.3851], ["Ga", 0.3333, 0.6667, 0.3851], ["Ga", 0.3333, 0.1667, 0.3851], ["Ga", 0.5, 0.5, 0.3851], ["Ga", 0.6667, 0.8333, 0.3851], ["Ga", 0.5, 0.0, 0.3851], ["Ga", 0.6667, 0.3333, 0.3851], ["Ga", 0.8333, 0.6667, 0.3851], ["Ga", 0.8333, 0.1667, 0.3851], ["N", 0.1667, 0.6667, 0.3712], ["N", 0.3333, 1.0, 0.3712], ["N", 0.1667, 0.1667, 0.3712], ["N", 0.3333, 0.5, 0.3712], ["N", 0.5, 0.8333, 0.3712], ["N", 0.5, 0.3333, 0.3712], ["N", 0.6667, 0.6667, 0.3712], ["N", 0.8333, 1.0, 0.3712], ["N", 0.6667, 0.1667, 0.3712], ["N", 0.8333, 0.5, 0.3712], ["N", 0.0, 0.8333, 0.3712], ["N", 1.0, 0.3333, 0.3712], ["H", 0.3333, 1.0, 0.349], ["H", 0.1667, 0.1667, 0.349], ["H", 0.3333, 0.5, 0.349], ["H", 0.5, 0.8333, 0.349], ["H", 0.6667, 0.6667, 0.349], ["H", 0.6667, 0.1667, 0.349], ["H", 0.8333, 0.5, 0.349], ["H", 0.0, 0.8333, 0.349], ["H", 1.0, 0.3333, 0.349], ["Ga", 0.9982, 0.4932, 0.9962], ["Ga", 0.165, 0.8315, 0.0027], ["Ga", 0.0009, 0.9949, 0.9997], ["Ga", 0.1666, 0.3271, 0.0039], ["Ga", 0.3272, 0.6632, 0.9946], ["Ga", 0.3349, 0.1649, 0.0027], ["Ga", 0.5019, 0.4992, 0.0068], ["Ga", 0.6652, 0.8317, 0.9994], ["Ga", 0.4985, 0.9944, 0.0006], ["Ga", 0.6694, 0.3295, 0.0007], ["Ga", 0.8389, 0.6614, 0.0001], ["Ga", 0.8365, 0.163, 0.0009], ["N", 0.1648, 0.6611, 0.0116], ["N", 0.3354, 0.9967, 0.0156], ["N", 0.1663, 0.1591, 0.0152], ["N", 0.3351, 0.5032, 0.0128], ["N", 0.493, 0.8244, 0.0128], ["N", 0.5026, 0.3331, 0.0149], ["N", 0.6703, 0.6664, 0.0131], ["N", 0.8341, 0.9956, 0.014], ["N", 0.6663, 0.1585, 0.0134], ["N", 0.8365, 0.4943, 0.0148], ["N", 0.9997, 0.8316, 0.0154], ["N", 0.9987, 0.3306, 0.015], ["Ga", 0.1661, 0.6646, 0.0555], ["Ga", 0.3339, 0.9991, 0.0575], ["Ga", 0.1658, 0.1644, 0.0574], ["Ga", 0.3327, 0.5019, 0.057], ["Ga", 0.4982, 0.8316, 0.0558], ["Ga", 0.5009, 0.3323, 0.0578], ["Ga", 0.6695, 0.6688, 0.0569], ["Ga", 0.834, 0.9998, 0.0565], ["Ga", 0.6667, 0.1652, 0.0565], ["Ga", 0.8349, 0.4995, 0.0565], ["Ga", 1.0, 0.8336, 0.0572], ["Ga", 0.9985, 0.3337, 0.0568], ["N", 0.0, 0.5, 0.0706], ["N", 0.1667, 0.8333, 0.0706], ["N", 0.0, 0.0, 0.0706], ["N", 0.1667, 0.3333, 0.0706], ["N", 0.3333, 0.6667, 0.0706], ["N", 0.3333, 0.1667, 0.0706], ["N", 0.5, 0.5, 0.0706], ["N", 0.6667, 0.8333, 0.0706], ["N", 0.5, 0.0, 0.0706], ["N", 0.6667, 0.3333, 0.0706], ["N", 0.8333, 0.6667, 0.0706], ["N", 0.8333, 0.1667, 0.0706], ["Ga", 0.0, 0.5, 0.1132], ["Ga", 0.1667, 0.8333, 0.1132], ["Ga", 0.0, 0.0, 0.1132], ["Ga", 0.1667, 0.3333, 0.1132], ["Ga", 0.3333, 0.6667, 0.1132], ["Ga", 0.3333, 0.1667, 0.1132], ["Ga", 0.5, 0.5, 0.1132], ["Ga", 0.6667, 0.8333, 0.1132], ["Ga", 0.5, 0.0, 0.1132], ["Ga", 0.6667, 0.3333, 0.1132], ["Ga", 0.8333, 0.6667, 0.1132], ["Ga", 0.8333, 0.1667, 0.1132], ["N", 0.1667, 0.6667, 0.1272], ["N", 0.3333, 1.0, 0.1272], ["N", 0.1667, 0.1667, 0.1272], ["N", 0.3333, 0.5, 0.1272], ["N", 0.5, 0.8333, 0.1272], ["N", 0.5, 0.3333, 0.1272], ["N", 0.6667, 0.6667, 0.1272], ["N", 0.8333, 1.0, 0.1272], ["N", 0.6667, 0.1667, 0.1272], ["N", 0.8333, 0.5, 0.1272], ["N", 0.0, 0.8333, 0.1272], ["N", 1.0, 0.3333, 0.1272], ["Ga", 0.1667, 0.6667, 0.1698], ["Ga", 0.3333, 1.0, 0.1698], ["Ga", 0.1667, 0.1667, 0.1698], ["Ga", 0.3333, 0.5, 0.1698], ["Ga", 0.5, 0.8333, 0.1698], ["Ga", 0.5, 0.3333, 0.1698], ["Ga", 0.6667, 0.6667, 0.1698], ["Ga", 0.8333, 1.0, 0.1698], ["Ga", 0.6667, 0.1667, 0.1698], ["Ga", 0.8333, 0.5, 0.1698], ["Ga", 0.0, 0.8333, 0.1698], ["Ga", 1.0, 0.3333, 0.1698], ["N", 0.0, 0.5, 0.1838], ["N", 0.1667, 0.8333, 0.1838], ["N", 0.0, 0.0, 0.1838], ["N", 0.1667, 0.3333, 0.1838], ["N", 0.3333, 0.6667, 0.1838], ["N", 0.3333, 0.1667, 0.1838], ["N", 0.5, 0.5, 0.1838], ["N", 0.6667, 0.8333, 0.1838], ["N", 0.5, 0.0, 0.1838], ["N", 0.6667, 0.3333, 0.1838], ["N", 0.8333, 0.6667, 0.1838], ["N", 0.8333, 0.1667, 0.1838], ["Ga", 0.0, 0.5, 0.2265], ["Ga", 0.1667, 0.8333, 0.2265], ["Ga", 0.0, 0.0, 0.2265], ["Ga", 0.1667, 0.3333, 0.2265], ["Ga", 0.3333, 0.6667, 0.2265], ["Ga", 0.3333, 0.1667, 0.2265], ["Ga", 0.5, 0.5, 0.2265], ["Ga", 0.6667, 0.8333, 0.2265], ["Ga", 0.5, 0.0, 0.2265], ["Ga", 0.6667, 0.3333, 0.2265], ["Ga", 0.8333, 0.6667, 0.2265], ["Ga", 0.8333, 0.1667, 0.2265], ["N", 0.1667, 0.6667, 0.2404], ["N", 0.3333, 1.0, 0.2404], ["N", 0.1667, 0.1667, 0.2404], ["N", 0.3333, 0.5, 0.2404], ["N", 0.5, 0.8333, 0.2404], ["N", 0.5, 0.3333, 0.2404], ["N", 0.6667, 0.6667, 0.2404], ["N", 0.8333, 1.0, 0.2404], ["N", 0.6667, 0.1667, 0.2404], ["N", 0.8333, 0.5, 0.2404], ["N", 0.0, 0.8333, 0.2404], ["N", 1.0, 0.3333, 0.2404], ["H", 0.3333, 1.0, 0.2626], ["H", 0.1667, 0.1667, 0.2626], ["H", 0.3333, 0.5, 0.2626], ["H", 0.5, 0.8333, 0.2626], ["H", 0.6667, 0.6667, 0.2626], ["H", 0.6667, 0.1667, 0.2626], ["H", 0.8333, 0.5, 0.2626], ["H", 0.0, 0.8333, 0.2626], ["H", 1.0, 0.3333, 0.2626], ["O", 0.9341, 0.4606, 0.6506], ["O", 0.9012, 0.7626, 0.7401], ["O", 0.8269, 0.9411, 0.7322], ["Hf", 0.0298, 0.8326, 0.6712], ["N", 0.8824, 0.6568, 0.9616], ["N", 0.9552, 0.3318, 0.8257], ["Si", 0.4978, 0.2602, 0.6759], ["Hf", 0.8148, 0.3361, 0.8594], ["N", 0.4703, 0.1521, 0.705], ["Hf", 0.5038, 0.8578, 0.678], ["Si", 0.9372, 0.7225, 0.7716], ["N", 0.6559, 0.8574, 0.9594], ["Hf", 0.0042, 0.8035, 0.9358], ["Hf", 0.0036, 0.5331, 0.7266], ["N", 0.0083, 0.4542, 0.955], ["O", 0.9899, 0.657, 0.6956], ["O", 0.657, 0.3567, 0.8459], ["Hf", 0.5023, 0.8302, 0.9328], ["Si", 0.6314, 0.5531, 0.7768], ["Si", 0.657, 0.6422, 0.9045], ["N", 0.3046, 0.3799, 0.7072], ["O", 0.3028, 0.4971, 0.7673], ["O", 0.7955, 0.1568, 0.7383], ["Hf", 0.9549, 0.1575, 0.8122], ["O", 0.6051, 0.5913, 0.8699], ["Hf", 0.8874, 0.9055, 0.8665], ["O", 0.1842, 0.8774, 0.9624], ["N", 0.6283, 0.6719, 0.7542], ["O", 0.6555, 0.8114, 0.6506], ["O", 0.9835, 0.0236, 0.8341], ["O", 0.4442, 0.6609, 0.7008], ["Si", 0.6461, 0.9812, 0.8753], ["O", 0.0971, 0.2004, 0.7817], ["Hf", 0.712, 0.5444, 0.8344], ["O", 0.5612, 0.0865, 0.7609], ["O", 0.0169, 0.4013, 0.759], ["O", 0.8026, 0.3689, 0.9004], ["O", 0.3615, 0.87, 0.7034], ["O", 0.1673, 0.1518, 0.733], ["O", 0.6337, 0.3129, 0.6529], ["O", 0.9884, 0.1793, 0.7042], ["O", 0.34, 0.0461, 0.8632], ["O", 0.3192, 0.6722, 0.9511], ["O", 0.687, 0.3249, 0.9622], ["O", 0.8672, 0.7208, 0.8561], ["Si", 0.3338, 0.0123, 0.9507], ["Si", 0.7275, 0.1498, 0.7693], ["Hf", 0.0295, 0.69, 0.8678], ["N", 0.8056, 0.4031, 0.7154], ["O", 0.0798, 0.9064, 0.8856], ["O", 0.2921, 0.5792, 0.8821], ["Si", 0.3709, 0.9192, 0.8545], ["O", 0.3054, 0.004, 0.9166], ["Hf", 0.5089, 0.534, 0.7189], ["O", 0.5543, 0.4112, 0.7549], ["N", 0.8201, 0.6724, 0.6512], ["O", 0.8842, 0.1658, 0.9591], ["O", 0.3733, 0.6099, 0.8248], ["O", 0.6953, 0.0006, 0.6926], ["O", 0.191, 0.987, 0.6956], ["O", 0.811, 0.7953, 0.9111], ["Hf", 0.1547, 0.3369, 0.7413], ["Hf", 0.162, 0.4756, 0.8453], ["O", 0.6817, 0.9961, 0.911], ["O", 0.0324, 0.8688, 0.7879], ["Si", 0.0312, 0.3129, 0.9489], ["O", 0.3442, 0.6789, 0.6513], ["N", 0.796, 0.5918, 0.789], ["O", 0.9813, 0.9662, 0.9585], ["O", 0.1792, 0.3315, 0.6535], ["Hf", 0.1641, 0.0548, 0.7704], ["O", 0.5374, 0.6877, 0.9102], ["Si", 0.7631, 0.7737, 0.7313], ["O", 0.4489, 0.9579, 0.8236], ["Si", 0.2391, 0.0426, 0.8888], ["N", 0.7001, 0.6902, 0.6993], ["N", 0.0843, 0.3354, 0.9137], ["O", 0.9098, 0.5429, 0.8347], ["Si", 0.1062, 0.2265, 0.8911], ["N", 0.6888, 0.8681, 0.8598], ["O", 0.7538, 0.3067, 0.7768], ["Hf", 0.1438, 0.5522, 0.9161], ["O", 0.1535, 0.8118, 0.6471], ["O", 0.0411, 0.5038, 0.8733], ["O", 0.5778, 0.4061, 0.6962], ["O", 0.7697, 0.0725, 0.793], ["O", 0.3552, 0.2089, 0.6564], ["Si", 0.8267, 0.0683, 0.714], ["O", 0.2261, 0.1795, 0.8952], ["Hf", 0.1576, 0.1657, 0.6852], ["Si", 0.3108, 0.6131, 0.7905], ["O", 0.556, 0.5233, 0.8083], ["O", 0.1343, 0.483, 0.7087], ["O", 0.0284, 0.6444, 0.7645], ["O", 0.4566, 0.973, 0.9584], ["O", 0.3194, 0.089, 0.7945], ["O", 0.1602, 0.3129, 0.9652], ["Hf", 0.9414, 0.4643, 0.7944], ["O", 0.155, 0.5614, 0.805], ["O", 0.1356, 0.2906, 0.858], ["O", 0.2163, 0.7798, 0.8511], ["O", 0.3655, 0.7657, 0.7775], ["N", 0.4658, 0.8772, 0.8786], ["Hf", 0.8306, 0.9835, 0.9361], ["O", 0.6664, 0.5227, 0.921], ["O", 0.529, 0.541, 0.6524], ["N", 0.0261, 0.0104, 0.6564], ["O", 0.9577, 0.0736, 0.8961], ["O", 0.7208, 0.1303, 0.8603], ["N", 0.0366, 0.6631, 0.9124], ["Hf", 0.4869, 0.6919, 0.8629], ["Si", 0.6766, 0.6827, 0.663], ["Hf", 0.2727, 0.5091, 0.6788], ["O", 0.2735, 0.9654, 0.7462], ["Hf", 0.3896, 0.958, 0.783], ["O", 0.5055, 0.9869, 0.6494], ["Si", 0.3265, 0.9904, 0.7117], ["Hf", 0.8107, 0.4944, 0.675], ["O", 0.3609, 0.1562, 0.9639], ["Hf", 0.811, 0.4699, 0.936], ["Hf", 0.6204, 0.2922, 0.7346]]}, "structure_after_r2scan": {"lattice_angstrom": [[9.567, 5.524, 0.0], [-9.567, 5.524, 0.0], [0.0, 0.0, 45.876]], "sites_fractional": [["Ga", 0.9935, 0.5, 0.6127], ["Ga", 0.1666, 0.8338, 0.6087], ["Ga", 0.0038, 0.003, 0.616], ["Ga", 0.1688, 0.3329, 0.613], ["Ga", 0.333, 0.6705, 0.6114], ["Ga", 0.334, 0.1717, 0.6141], ["Ga", 0.5027, 0.5069, 0.6123], ["Ga", 0.6637, 0.834, 0.6101], ["Ga", 0.4978, 0.9986, 0.6112], ["Ga", 0.6632, 0.333, 0.6116], ["Ga", 0.834, 0.67, 0.61], ["Ga", 0.8335, 0.1687, 0.6059], ["N", 0.1628, 0.662, 0.5972], ["N", 0.3349, 0.0068, 0.598], ["N", 0.1684, 0.1681, 0.5987], ["N", 0.3332, 0.5012, 0.5984], ["N", 0.4989, 0.8342, 0.5963], ["N", 0.4986, 0.3365, 0.5985], ["N", 0.6665, 0.6696, 0.5961], ["N", 0.8352, 0.0019, 0.5987], ["N", 0.6665, 0.1689, 0.5975], ["N", 0.8282, 0.4986, 0.5969], ["N", 0.9998, 0.838, 0.5967], ["N", 0.0023, 0.3354, 0.5985], ["Ga", 0.1662, 0.6655, 0.555], ["Ga", 0.3336, 0.002, 0.5554], ["Ga", 0.167, 0.1663, 0.5561], ["Ga", 0.3337, 0.5002, 0.5558], ["Ga", 0.4995, 0.8329, 0.5546], ["Ga", 0.4991, 0.3338, 0.5557], ["Ga", 0.6664, 0.6663, 0.5546], ["Ga", 0.8345, 0.9987, 0.5551], ["Ga", 0.6655, 0.1671, 0.5545], ["Ga", 0.8327, 0.5001, 0.555], ["Ga", 0.9995, 0.8344, 0.555], ["Ga", 0.0025, 0.3355, 0.555], ["N", 0.0, 0.5, 0.541], ["N", 0.1667, 0.8333, 0.541], ["N", 0.0, 0.0, 0.541], ["N", 0.1667, 0.3333, 0.541], ["N", 0.3333, 0.6667, 0.541], ["N", 0.3333, 0.1667, 0.541], ["N", 0.5, 0.5, 0.541], ["N", 0.6667, 0.8333, 0.541], ["N", 0.5, 0.0, 0.541], ["N", 0.6667, 0.3333, 0.541], ["N", 0.8333, 0.6667, 0.541], ["N", 0.8333, 0.1667, 0.541], ["Ga", 0.0, 0.5, 0.4984], ["Ga", 0.1667, 0.8333, 0.4984], ["Ga", 0.0, 0.0, 0.4984], ["Ga", 0.1667, 0.3333, 0.4984], ["Ga", 0.3333, 0.6667, 0.4984], ["Ga", 0.3333, 0.1667, 0.4984], ["Ga", 0.5, 0.5, 0.4984], ["Ga", 0.6667, 0.8333, 0.4984], ["Ga", 0.5, 0.0, 0.4984], ["Ga", 0.6667, 0.3333, 0.4984], ["Ga", 0.8333, 0.6667, 0.4984], ["Ga", 0.8333, 0.1667, 0.4984], ["N", 0.1667, 0.6667, 0.4844], ["N", 0.3333, 1.0, 0.4844], ["N", 0.1667, 0.1667, 0.4844], ["N", 0.3333, 0.5, 0.4844], ["N", 0.5, 0.8333, 0.4844], ["N", 0.5, 0.3333, 0.4844], ["N", 0.6667, 0.6667, 0.4844], ["N", 0.8333, 1.0, 0.4844], ["N", 0.6667, 0.1667, 0.4844], ["N", 0.8333, 0.5, 0.4844], ["N", 0.0, 0.8333, 0.4844], ["N", 1.0, 0.3333, 0.4844], ["Ga", 0.1667, 0.6667, 0.4418], ["Ga", 0.3333, 1.0, 0.4418], ["Ga", 0.1667, 0.1667, 0.4418], ["Ga", 0.3333, 0.5, 0.4418], ["Ga", 0.5, 0.8333, 0.4418], ["Ga", 0.5, 0.3333, 0.4418], ["Ga", 0.6667, 0.6667, 0.4418], ["Ga", 0.8333, 1.0, 0.4418], ["Ga", 0.6667, 0.1667, 0.4418], ["Ga", 0.8333, 0.5, 0.4418], ["Ga", 0.0, 0.8333, 0.4418], ["Ga", 1.0, 0.3333, 0.4418], ["N", 0.0, 0.5, 0.4278], ["N", 0.1667, 0.8333, 0.4278], ["N", 0.0, 0.0, 0.4278], ["N", 0.1667, 0.3333, 0.4278], ["N", 0.3333, 0.6667, 0.4278], ["N", 0.3333, 0.1667, 0.4278], ["N", 0.5, 0.5, 0.4278], ["N", 0.6667, 0.8333, 0.4278], ["N", 0.5, 0.0, 0.4278], ["N", 0.6667, 0.3333, 0.4278], ["N", 0.8333, 0.6667, 0.4278], ["N", 0.8333, 0.1667, 0.4278], ["Ga", 0.0, 0.5, 0.3851], ["Ga", 0.1667, 0.8333, 0.3851], ["Ga", 0.0, 0.0, 0.3851], ["Ga", 0.1667, 0.3333, 0.3851], ["Ga", 0.3333, 0.6667, 0.3851], ["Ga", 0.3333, 0.1667, 0.3851], ["Ga", 0.5, 0.5, 0.3851], ["Ga", 0.6667, 0.8333, 0.3851], ["Ga", 0.5, 0.0, 0.3851], ["Ga", 0.6667, 0.3333, 0.3851], ["Ga", 0.8333, 0.6667, 0.3851], ["Ga", 0.8333, 0.1667, 0.3851], ["N", 0.1667, 0.6667, 0.3712], ["N", 0.3333, 1.0, 0.3712], ["N", 0.1667, 0.1667, 0.3712], ["N", 0.3333, 0.5, 0.3712], ["N", 0.5, 0.8333, 0.3712], ["N", 0.5, 0.3333, 0.3712], ["N", 0.6667, 0.6667, 0.3712], ["N", 0.8333, 1.0, 0.3712], ["N", 0.6667, 0.1667, 0.3712], ["N", 0.8333, 0.5, 0.3712], ["N", 0.0, 0.8333, 0.3712], ["N", 1.0, 0.3333, 0.3712], ["H", 0.3333, 1.0, 0.349], ["H", 0.1667, 0.1667, 0.349], ["H", 0.3333, 0.5, 0.349], ["H", 0.5, 0.8333, 0.349], ["H", 0.6667, 0.6667, 0.349], ["H", 0.6667, 0.1667, 0.349], ["H", 0.8333, 0.5, 0.349], ["H", 0.0, 0.8333, 0.349], ["H", 1.0, 0.3333, 0.349], ["Ga", 0.999, 0.4962, 0.9958], ["Ga", 0.1652, 0.8338, 0.0023], ["Ga", 0.0006, 0.9966, 0.9993], ["Ga", 0.1669, 0.3294, 0.0035], ["Ga", 0.328, 0.6663, 0.9943], ["Ga", 0.3349, 0.1671, 0.0025], ["Ga", 0.5019, 0.5008, 0.0065], ["Ga", 0.6649, 0.8343, 0.9988], ["Ga", 0.4986, 0.9967, 0.0002], ["Ga", 0.6698, 0.3317, 0.0004], ["Ga", 0.8389, 0.663, 0.9996], ["Ga", 0.8377, 0.166, 0.0005], ["N", 0.1655, 0.664, 0.0117], ["N", 0.3358, 0.9991, 0.0156], ["N", 0.1662, 0.1612, 0.0151], ["N", 0.3354, 0.505, 0.013], ["N", 0.4933, 0.8271, 0.0128], ["N", 0.5028, 0.3347, 0.0149], ["N", 0.6703, 0.6685, 0.013], ["N", 0.8346, 0.9982, 0.0139], ["N", 0.667, 0.1606, 0.0133], ["N", 0.8368, 0.4961, 0.0147], ["N", 0.0002, 0.8337, 0.0152], ["N", 0.9994, 0.3331, 0.015], ["Ga", 0.1661, 0.665, 0.0552], ["Ga", 0.3339, 0.9993, 0.0573], ["Ga", 0.1656, 0.1646, 0.0571], ["Ga", 0.3326, 0.5021, 0.0568], ["Ga", 0.4981, 0.8319, 0.0556], ["Ga", 0.5009, 0.3325, 0.0576], ["Ga", 0.6696, 0.6691, 0.0566], ["Ga", 0.834, 0.0002, 0.0563], ["Ga", 0.6668, 0.1654, 0.0562], ["Ga", 0.8351, 0.4998, 0.0563], ["Ga", 1.0, 0.8338, 0.0569], ["Ga", 0.9985, 0.3339, 0.0567], ["N", 0.0, 0.5, 0.0706], ["N", 0.1667, 0.8333, 0.0706], ["N", 0.0, 0.0, 0.0706], ["N", 0.1667, 0.3333, 0.0706], ["N", 0.3333, 0.6667, 0.0706], ["N", 0.3333, 0.1667, 0.0706], ["N", 0.5, 0.5, 0.0706], ["N", 0.6667, 0.8333, 0.0706], ["N", 0.5, 0.0, 0.0706], ["N", 0.6667, 0.3333, 0.0706], ["N", 0.8333, 0.6667, 0.0706], ["N", 0.8333, 0.1667, 0.0706], ["Ga", 0.0, 0.5, 0.1132], ["Ga", 0.1667, 0.8333, 0.1132], ["Ga", 0.0, 0.0, 0.1132], ["Ga", 0.1667, 0.3333, 0.1132], ["Ga", 0.3333, 0.6667, 0.1132], ["Ga", 0.3333, 0.1667, 0.1132], ["Ga", 0.5, 0.5, 0.1132], ["Ga", 0.6667, 0.8333, 0.1132], ["Ga", 0.5, 0.0, 0.1132], ["Ga", 0.6667, 0.3333, 0.1132], ["Ga", 0.8333, 0.6667, 0.1132], ["Ga", 0.8333, 0.1667, 0.1132], ["N", 0.1667, 0.6667, 0.1272], ["N", 0.3333, 1.0, 0.1272], ["N", 0.1667, 0.1667, 0.1272], ["N", 0.3333, 0.5, 0.1272], ["N", 0.5, 0.8333, 0.1272], ["N", 0.5, 0.3333, 0.1272], ["N", 0.6667, 0.6667, 0.1272], ["N", 0.8333, 1.0, 0.1272], ["N", 0.6667, 0.1667, 0.1272], ["N", 0.8333, 0.5, 0.1272], ["N", 0.0, 0.8333, 0.1272], ["N", 1.0, 0.3333, 0.1272], ["Ga", 0.1667, 0.6667, 0.1698], ["Ga", 0.3333, 1.0, 0.1698], ["Ga", 0.1667, 0.1667, 0.1698], ["Ga", 0.3333, 0.5, 0.1698], ["Ga", 0.5, 0.8333, 0.1698], ["Ga", 0.5, 0.3333, 0.1698], ["Ga", 0.6667, 0.6667, 0.1698], ["Ga", 0.8333, 1.0, 0.1698], ["Ga", 0.6667, 0.1667, 0.1698], ["Ga", 0.8333, 0.5, 0.1698], ["Ga", 0.0, 0.8333, 0.1698], ["Ga", 1.0, 0.3333, 0.1698], ["N", 0.0, 0.5, 0.1838], ["N", 0.1667, 0.8333, 0.1838], ["N", 0.0, 0.0, 0.1838], ["N", 0.1667, 0.3333, 0.1838], ["N", 0.3333, 0.6667, 0.1838], ["N", 0.3333, 0.1667, 0.1838], ["N", 0.5, 0.5, 0.1838], ["N", 0.6667, 0.8333, 0.1838], ["N", 0.5, 0.0, 0.1838], ["N", 0.6667, 0.3333, 0.1838], ["N", 0.8333, 0.6667, 0.1838], ["N", 0.8333, 0.1667, 0.1838], ["Ga", 0.0, 0.5, 0.2265], ["Ga", 0.1667, 0.8333, 0.2265], ["Ga", 0.0, 0.0, 0.2265], ["Ga", 0.1667, 0.3333, 0.2265], ["Ga", 0.3333, 0.6667, 0.2265], ["Ga", 0.3333, 0.1667, 0.2265], ["Ga", 0.5, 0.5, 0.2265], ["Ga", 0.6667, 0.8333, 0.2265], ["Ga", 0.5, 0.0, 0.2265], ["Ga", 0.6667, 0.3333, 0.2265], ["Ga", 0.8333, 0.6667, 0.2265], ["Ga", 0.8333, 0.1667, 0.2265], ["N", 0.1667, 0.6667, 0.2404], ["N", 0.3333, 1.0, 0.2404], ["N", 0.1667, 0.1667, 0.2404], ["N", 0.3333, 0.5, 0.2404], ["N", 0.5, 0.8333, 0.2404], ["N", 0.5, 0.3333, 0.2404], ["N", 0.6667, 0.6667, 0.2404], ["N", 0.8333, 1.0, 0.2404], ["N", 0.6667, 0.1667, 0.2404], ["N", 0.8333, 0.5, 0.2404], ["N", 0.0, 0.8333, 0.2404], ["N", 1.0, 0.3333, 0.2404], ["H", 0.3333, 1.0, 0.2626], ["H", 0.1667, 0.1667, 0.2626], ["H", 0.3333, 0.5, 0.2626], ["H", 0.5, 0.8333, 0.2626], ["H", 0.6667, 0.6667, 0.2626], ["H", 0.6667, 0.1667, 0.2626], ["H", 0.8333, 0.5, 0.2626], ["H", 0.0, 0.8333, 0.2626], ["H", 1.0, 0.3333, 0.2626], ["O", 0.9324, 0.4601, 0.6503], ["O", 0.9018, 0.7615, 0.7391], ["O", 0.8344, 0.9453, 0.7319], ["Hf", 0.0313, 0.8342, 0.6719], ["N", 0.8834, 0.6596, 0.9613], ["N", 0.9578, 0.3403, 0.8256], ["Si", 0.5002, 0.262, 0.6759], ["Hf", 0.818, 0.3427, 0.8597], ["N", 0.4713, 0.1552, 0.7051], ["Hf", 0.5043, 0.8592, 0.6784], ["Si", 0.9395, 0.7272, 0.771], ["N", 0.6559, 0.8635, 0.9592], ["Hf", 0.0033, 0.8078, 0.9354], ["Hf", 0.0069, 0.5367, 0.7267], ["N", 0.0081, 0.4591, 0.955], ["O", 0.9907, 0.6566, 0.6954], ["O", 0.6604, 0.3642, 0.8468], ["Hf", 0.5016, 0.8345, 0.9321], ["Si", 0.6344, 0.5587, 0.7765], ["Si", 0.6576, 0.648, 0.9042], ["N", 0.307, 0.383, 0.7069], ["O", 0.3054, 0.5035, 0.7671], ["O", 0.7993, 0.1599, 0.7385], ["Hf", 0.9579, 0.1649, 0.8125], ["O", 0.6065, 0.5988, 0.8697], ["Hf", 0.8871, 0.9108, 0.8663], ["O", 0.1841, 0.8809, 0.9624], ["N", 0.6309, 0.6771, 0.7539], ["O", 0.6571, 0.8138, 0.6503], ["O", 0.9818, 0.0264, 0.8338], ["O", 0.4457, 0.6639, 0.7005], ["Si", 0.6467, 0.9874, 0.8753], ["O", 0.1, 0.2076, 0.7821], ["Hf", 0.7141, 0.5502, 0.8342], ["O", 0.5638, 0.0907, 0.7607], ["O", 0.0179, 0.4052, 0.7592], ["O", 0.8093, 0.3685, 0.9013], ["O", 0.3615, 0.8725, 0.7034], ["O", 0.1708, 0.1579, 0.7332], ["O", 0.6353, 0.3138, 0.6527], ["O", 0.989, 0.1817, 0.7035], ["O", 0.3421, 0.0532, 0.8631], ["O", 0.322, 0.6787, 0.9516], ["O", 0.683, 0.3281, 0.9619], ["O", 0.8678, 0.727, 0.8561], ["Si", 0.3331, 0.0166, 0.9506], ["Si", 0.7299, 0.1546, 0.7693], ["Hf", 0.0308, 0.6969, 0.8672], ["N", 0.8082, 0.4065, 0.7155], ["O", 0.0817, 0.9126, 0.8856], ["O", 0.2928, 0.5868, 0.8821], ["Si", 0.373, 0.9261, 0.8545], ["O", 0.3062, 0.0091, 0.9164], ["Hf", 0.511, 0.5375, 0.7188], ["O", 0.5574, 0.4168, 0.7546], ["N", 0.8214, 0.6739, 0.6511], ["O", 0.8861, 0.1711, 0.9593], ["O", 0.3756, 0.6156, 0.8246], ["O", 0.6956, 0.0006, 0.6934], ["O", 0.1922, 0.9893, 0.6959], ["O", 0.8112, 0.8006, 0.9113], ["Hf", 0.1569, 0.3422, 0.7417], ["Hf", 0.1625, 0.4807, 0.845], ["O", 0.6834, 0.0015, 0.911], ["O", 0.0322, 0.8749, 0.7869], ["Si", 0.0323, 0.3191, 0.9486], ["O", 0.3458, 0.6806, 0.6512], ["N", 0.7989, 0.5962, 0.7886], ["O", 0.9812, 0.9703, 0.9586], ["O", 0.1806, 0.334, 0.6533], ["Hf", 0.1674, 0.062, 0.7707], ["O", 0.5372, 0.6914, 0.9104], ["Si", 0.7654, 0.7771, 0.731], ["O", 0.4518, 0.9633, 0.8237], ["Si", 0.2407, 0.0489, 0.8887], ["N", 0.7017, 0.6939, 0.6991], ["N", 0.0836, 0.34, 0.9134], ["O", 0.9118, 0.5498, 0.8346], ["Si", 0.1059, 0.2308, 0.891], ["N", 0.689, 0.8739, 0.86], ["O", 0.7556, 0.312, 0.7762], ["Hf", 0.1425, 0.5573, 0.9152], ["O", 0.1532, 0.8124, 0.6473], ["O", 0.0431, 0.5109, 0.873], ["O", 0.5814, 0.4087, 0.6959], ["O", 0.7732, 0.0799, 0.7933], ["O", 0.3583, 0.2118, 0.6561], ["Si", 0.8294, 0.0708, 0.7142], ["O", 0.2275, 0.186, 0.895], ["Hf", 0.1593, 0.1682, 0.6856], ["Si", 0.313, 0.6194, 0.7904], ["O", 0.5589, 0.528, 0.808], ["O", 0.1351, 0.4838, 0.7088], ["O", 0.0328, 0.6511, 0.7643], ["O", 0.4564, 0.9782, 0.9585], ["O", 0.3221, 0.0943, 0.7948], ["O", 0.1614, 0.3192, 0.9649], ["Hf", 0.9424, 0.4706, 0.794], ["O", 0.1569, 0.5671, 0.8048], ["O", 0.1317, 0.293, 0.8577], ["O", 0.2177, 0.7877, 0.8508], ["O", 0.368, 0.7719, 0.7774], ["N", 0.4664, 0.884, 0.879], ["Hf", 0.8311, 0.9893, 0.9359], ["O", 0.6682, 0.5274, 0.9201], ["O", 0.5307, 0.5438, 0.6523], ["N", 0.0289, 0.0118, 0.6563], ["O", 0.9589, 0.0779, 0.8962], ["O", 0.7231, 0.1366, 0.8602], ["N", 0.0343, 0.6673, 0.912], ["Hf", 0.4877, 0.6974, 0.8626], ["Si", 0.6787, 0.6856, 0.6629], ["Hf", 0.2738, 0.511, 0.679], ["O", 0.2757, 0.9703, 0.7464], ["Hf", 0.3927, 0.9647, 0.783], ["O", 0.509, 0.9889, 0.6495], ["Si", 0.3283, 0.994, 0.712], ["Hf", 0.8108, 0.4953, 0.6753], ["O", 0.357, 0.1593, 0.9637], ["Hf", 0.8084, 0.4713, 0.9356], ["Hf", 0.6234, 0.2965, 0.7348]]}, "definitions": "The barrier for holes is the channel's valence edge less the insulator's, and that for electrons is the insulator's conduction edge less the channel's. By our own rule, the glass's valence edge passes over one filled level for every 20 anions, which in oxides usually puts it 0.2 to 0.7 eV under the highest, and with nitrogen can put it further. Its conduction edge passes over up to as many empty levels that are spread over fewer than ten atoms.", "run_times": ["r²SCAN and HSE06 on the channel's crystal (4 atoms): 11 s on 16 vCPUs (Intel Xeon).", "melt, quench and vibrations of the glass with PET-MAD, 6 runs (107 atoms): 1,753 to 2,466 s each on 4 vCPUs (AMD EPYC).", "r²SCAN relaxation of the glass in the DFT code, 6 runs (107 atoms): 233 to 1,098 s each on 16 vCPUs (Intel Xeon).", "levels of the glass in the DFT code, once with HSE06 and twice with dielectric-dependent PBE0, 6 runs (107 atoms): 593 to 858 s each on 16 vCPUs (Intel Xeon).", "melt and quench of the insulator on the channel with PET-MAD, 10 runs (289 atoms): 1,065 to 2,572 s each on 16 vCPUs (AMD EPYC).", "r²SCAN relaxation of the stack in the DFT code, 10 runs (379 atoms): 471 to 1,973 s each on 16 vCPUs (AMD EPYC, Intel Xeon)."]}